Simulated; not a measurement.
{"formula": "Ag3SbS3", "space_group": "R3c", "property": "spin–orbit splittings at the band edges", "method": {"name": "r²SCAN with spin–orbit coupling", "program": "dft", "known_error": "In our tests on 11 semiconductors with no atom heavier than tellurium, r²SCAN's split-off energies were typically 5% under the measured ones (in Carrier and Wei, arXiv:cond-mat/0403409), while its gaps are usually too narrow, and its spin splittings have had only one test against measurement (Sakano et al., arXiv:1205.3005)."}, "notes": ["The bands, and so the gap, were made self-consistent with spin–orbit coupling, with no atom moved.", "Coordinates of k are in the reciprocal axes of the conventional cell.", "The remaining notes are on the crystal's structure and ground state.", "A real form can lie above another if it is made at high pressure or temperature. DFT can also misrank two forms, as r²SCAN puts rutile above anatase, and hcp Co above bcc.", "r²SCAN+rVV10 puts Cu's and Ag's filled d levels too high, so such a compound's gap is typically 0.6 to 1.1 eV too narrow, and can close."], "caution": "The crystal's structure or ground state is in some doubt; see the notes after the results.", "values": {"r²SCAN_gap_without_the_coupling_eV": 0.95, "r²SCAN_gap_with_the_coupling_eV": 0.94, "valence_top_at": "Γ", "conduction_bottom_at": "near k = (0.49, 0.49, 0)", "valence_spin_splitting_meV": 0, "valence_spin_splitting_coefficient_α_eV_Å": "under 0.05", "conduction_spin_splitting_meV": 7, "conduction_spin_splitting_coefficient_α_eV_Å": 0.3}, "measured": ["The measured band gap is 1.91 eV, at 300 K, from the optical absorption edge, on a single crystal, taken here to be of the form with space group R3c (Rudysh et al., Physical Chemistry Chemical Physics, 2023).", "A measured gap includes the effects of vibrations and of spin–orbit coupling, which usually narrow it, and an optical one is lower again by the exciton's binding. Where the gap is indirect, a value that isn't said to be direct or indirect may be the lowest direct gap.", "Measured: band gap 1.9 eV (approximate).", "Measured: optical gap 1.93 eV (pyrargyrite, single crystal, 300 K, synthetic crystal, absorption edge)."], "structure": {"cell": {"a": 10.848, "c": 9.029}, "sites": [["Ag", "18b", 0.0858, 0.3784, 0], ["Sb", "6a", 0, 0, 0.5259], ["S", "18b", 0.1004, 0.2253, 0.6674]], "relaxed_in": "r²SCAN+rVV10", "starting_structure": "a calculated one from the Materials Project"}, "ground_state": {"method": "r²SCAN+rVV10", "program": "dft", "energy_above_hull_meV_per_atom": 15, "magnetic_order": "none"}, "notes_on_the_results": {"notes": ["Without the coupling, neither edge is a threefold level that lies clear of the other bands, so no split-off energy is given.", "Spins at the valence edge: the band's two branches lie within 1 meV of each other. Near Γ they have no splitting that is linear in k, or one with a coefficient under 0.05 eV Å. The fit gives about 0.047, which is too small to be resolved here.", "Spins at the conduction edge: the band's two branches lie 7.2 meV apart. The edge lies 0.012 Å⁻¹ from the zone-boundary point k = (0.5, 0.5, 0), where time reversal makes them meet, and 2.0 meV lower than the band there. Near that point they part by 2αk, with a linear coefficient α of 0.30 eV Å along [1 1 0], 0.05 along [2 −2 −3], and next to nothing at right angles to both. The spins keep mostly to one axis, roughly along [1 0 3]. Their component along it makes up 97% of their squared length, with each direction of k weighted by its splitting squared. The points that are equivalent to it, or nearly, have other axes, and over them all the share is 92%. Rashba's pattern makes up 57% of the spins' squared length, with the same weights.", "The remaining notes are on the crystal's structure and ground state.", "The crystal's relaxation moved far from the starting structure.", "The crystal lies 15 meV per atom above another structure of this formula, a measured one (COD 9009268) in space group P2_1/c."]}, "run_times": {"this_property": ["r²SCAN single point, 2 runs (14 atoms): 17 s (54 k-points) and 22 s (144 k-points) on 4 vCPUs (AMD EPYC).", "r²SCAN single point with band energies (14 atoms, 100 k-points, bands at 64 k-points): 15 s on 16 vCPUs (AMD EPYC).", "r²SCAN single point with band energies (14 atoms, 100 k-points, bands at 19 k-points): 30 s on 4 vCPUs (AMD EPYC).", "r²SCAN+SOC single point with band energies (14 atoms, 54 k-points, with a search for the band edges over many further k-points): 49 s on 16 vCPUs (AMD EPYC).", "Together these used 22 vCPU-minutes."]}}